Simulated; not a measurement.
{"formula": "HfZrSnC", "space_group": "P6_3mc", "property": "electric field gradients and quadrupole couplings", "method": {"name": "r²SCAN", "program": "dft", "known_error": "In our tests on 74 crystals, 83 quadrupole couplings of various elements lay typically 10% from the measured ones, and within 25% four times in five, though small ones can be far off."}, "notes": ["The gradients are for atoms at rest. Vzz is the tensor's principal value of largest size. A coupling is the size of eQVzz/h, for the isotope's tabulated quadrupole moment Q (Stone, IAEA, INDC(NDS)-0833, 2021).", "Spin–orbit coupling is left out, which can move the gradients at and beside Hf and Sn. In our tests it moved some heavy elements' by next to nothing, and Bi's in Bi₂Se₃ by over half."], "caution": "Some of these results are doubtful; see the notes after them.", "values": {"sites": {"Hf": {"Vzz_1e21_V_per_m2": 9.74, "asymmetry": 0.0, "Vzz_axis": "along c", "isotope": "177Hf", "quadrupole_coupling_size_MHz": 794, "highest_NQR_line_MHz": 170}, "Zr": {"Vzz_1e21_V_per_m2": 3.44, "asymmetry": 0.0, "isotope": "91Zr", "quadrupole_coupling_size_MHz": 14.6, "highest_NQR_line_MHz": 4.39}, "Sn": {"Vzz_1e21_V_per_m2": -29.9, "asymmetry": 0.0}, "C": {"Vzz_1e21_V_per_m2": 0.15, "asymmetry": 0.0}}}, "structure": {"cell": {"a": 3.35, "c": 14.563}, "sites": [["Hf", "2b", "1/3", "2/3", 0], ["Zr", "2b", "1/3", "2/3", 0.3299], ["Sn", "2b", "1/3", "2/3", 0.664], ["C", "2a", 0, 0, 0.4182]], "relaxed_in": "r²SCAN", "starting_structure": "a calculated one from the Open Quantum Materials Database"}, "ground_state": {"method": "r²SCAN", "program": "dft", "energy_above_hull_meV_per_atom": 8, "magnetic_order": "none"}, "notes_on_the_results": {"notes": ["At Zr, Sn and C, a coarser mesh of k-points may change the gradient by up to a quarter, or by 0.04 × 10²¹ V/m² where it is small."]}, "run_times": {"this_property": ["r²SCAN single point with electric field gradients (8 atoms, 3,456 k-points): 18 s on 16 vCPUs (AMD EPYC).", "r²SCAN single point with electric field gradients (8 atoms, 1,805 k-points): 36 s on 4 vCPUs (AMD EPYC).", "Together these used 7.2 vCPU-minutes."]}}